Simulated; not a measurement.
{"formula": "Mn(C8N5)2·4H2O", "space_group": "P2_1/c", "property": "a calculation that gave no result", "of": {"calculation": "magnetocrystalline anisotropy", "settings": {"functional": "r2SCAN", "self-consistent": false}}, "method": {"name": "magnetocrystalline anisotropy, for the crystal as relaxed in r²SCAN+rVV10", "program": "dft"}, "notes": ["The remaining notes are on the crystal's structure and ground state.", "Without a U, the gap in r²SCAN+rVV10 of a compound with moments on an open d shell can be several times too narrow.", "r²SCAN+rVV10 can choose the wrong magnetic order, or give one to a crystal that really has none."], "caution": "The crystal's structure or ground state is in some doubt; see the notes after the results.", "structure": {"cell": {"a": 5.317, "b": 10.514, "c": 17.037, "beta": 93.1}, "sites": [["Mn", "2a", 0, 0, 0], ["C", "4e", 0.0705, 0.1163, 0.7184], ["C", "4e", 0.1654, 0.2467, 0.1118], ["C", "4e", 0.2178, 0.1413, 0.6541], ["C", "4e", 0.2766, 0.1088, 0.363], ["C", "4e", 0.4196, 0.0642, 0.6321], ["C", "4e", 0.4149, 0.6023, 0.2341], ["C", "4e", 0.4468, 0.6111, 0.9322], ["C", "4e", 0.4894, 0.0487, 0.3337], ["O", "4e", 0.23, 0.6294, 0.5791], ["O", "4e", 0.3107, 0.0096, 0.926], ["N", "4e", 0.0556, 0.5991, 0.7294], ["N", "4e", 0.0988, 0.156, 0.3866], ["N", "4e", 0.1292, 0.1545, 0.0758], ["N", "4e", 0.3395, 0.6521, 0.9836], ["N", "4e", 0.3463, 0.6472, 0.2913], ["H", "4e", 0.166, 0.6251, 0.6322], ["H", "4e", 0.2128, 0.7178, 0.5625], ["H", "4e", 0.3221, 0.5506, 0.3829], ["H", "4e", 0.465, 0.0606, 0.9276]], "relaxed_in": "r²SCAN+rVV10", "starting_structure": "a measured one from the Crystallography Open Database"}, "ground_state": {"method": "r²SCAN+rVV10", "program": "dft", "energy_above_hull_meV_per_atom": 382, "magnetic_order": "ferromagnetic", "kind_of_order_is_decided_in_this_method": false}, "notes_on_the_results": {"notes": ["The anisotropy is not settled, since second variation comes out unstable, and self-consistent runs alone aren't made for an order of so low a symmetry. The finest k-mesh has 18 points, with a smearing of 0.05 eV. An unstable response may be the method's fault, or the calculated collinear order may be no minimum.", "The remaining notes are on the crystal's structure and ground state.", "The magnetic order is undecided, since the lowest states are too close to rank with confidence."]}, "run_times": {"this_calculation": ["r²SCAN single point with force-theorem magnetic anisotropy, stopped by an error, 3 runs (78 atoms, 18 k-points, spin-polarised): 5.5 to 7.4 min each on 16 vCPUs (Intel Xeon), summing to 20 min.", "r²SCAN single point (78 atoms, 18 k-points, spin-polarised): 1.9 min on 16 vCPUs (Intel Xeon).", "pymatgen, Ewald sums of magnetic dipoles: 1 s on 4 vCPUs (AMD EPYC).", "Together these used 5.9 vCPU-hours."]}}